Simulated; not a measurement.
{"formula": "Ba2LaTaO6", "space_group": "R-3", "property": "Seebeck coefficient against doping and temperature", "of": {"carriers": "holes"}, "method": {"name": "Boltzmann equation at a constant relaxation time, on r²SCAN's bands with spin–orbit coupling", "program": "The DFT code and BoltzTraP2 26.3.1", "known_error": "In our only tests with gaps over 1 eV in r²SCAN, on three oxides and TiCoSb, whose gaps reach 2.2 eV, it fell short of all 14 measured coefficients, typically by a third."}, "notes": ["BoltzTraP2 interpolated the bands from 333 k-points that symmetry leaves distinct, and misses further points near the edges by about 2 meV.", "Each mass is that of one parabolic band with as many holes and the same conductivity or Seebeck coefficient.", "The values without an axis are for grains of all orientations side by side.", "While one sign of carrier conducts, the coefficient depends on how the relaxation time changes with energy, and not on its length. The second set of values has scattering in proportion to the density of states, which in doped crystals missed measurements by more, nearly always falling short, and sometimes had the wrong sign.", "Doping only moves the Fermi level in the static crystal's bands, which is crude at 10²¹ per cm³. Phonon drag and polarons are left out, and whether the crystal can be so doped or so heated isn't calculated.", "The remaining notes are on the crystal's structure and ground state.", "In a wide-gap oxide of Ti, V, Nb, Ta, Mo or W, the gap in r²SCAN is typically 0 to 15% below the measured edge of absorption, by our tests."], "caution": "Some of these results are doubtful; see the notes after them.", "values": {"net_doping_per_cm3": [1e+18, 1e+19, 1e+20, 1e+21], "seebeck_coefficient_microvolt_per_K": {"300 K": [780, 582, 384, 190], "600 K": [851, 653, 454, 258], "900 K": [891, 693, 495, 297]}, "seebeck_coefficient_with_scattering_by_density_of_states_microvolt_per_K": {"300 K": [736, 538, 342, 158], "600 K": [825, 626, 428, 234], "900 K": [872, 674, 476, 280]}, "seebeck_coefficient_by_axis_microvolt_per_K": {"a": {"300 K": [780, 582, 384, 190], "600 K": [849, 651, 452, 256], "900 K": [887, 689, 491, 293]}, "c": {"300 K": [780, 582, 384, 190], "600 K": [856, 658, 460, 264], "900 K": [902, 703, 505, 308]}}, "conductivity_over_relaxation_time_1e18_per_ohm_m_s": {"300 K": [0.009, 0.09, 0.9, 8.3], "600 K": [0.0068, 0.068, 0.68, 6.5], "900 K": [0.0057, 0.057, 0.57, 5.5]}, "conductivity_over_relaxation_time_by_axis_1e18_per_ohm_m_s": {"a": {"300 K": [0.01, 0.1, 1.0, 9.3], "600 K": [0.0075, 0.075, 0.75, 7.2], "900 K": [0.0062, 0.062, 0.62, 6.1]}, "c": {"300 K": [0.007, 0.07, 0.69, 6.4], "600 K": [0.0053, 0.053, 0.53, 5.1], "900 K": [0.0046, 0.046, 0.46, 4.5]}}, "fermi_level_below_the_valence_band_top_eV": {"300 K": [-0.18, -0.12, -0.06, 0.01], "600 K": [-0.41, -0.29, -0.17, -0.04], "900 K": [-0.65, -0.48, -0.3, -0.11]}, "conductivity_mass_in_electron_masses": {"300 K": [3.1, 3.1, 3.1, 3.4], "600 K": [4.1, 4.1, 4.2, 4.3], "900 K": [4.9, 4.9, 5.0, 5.1]}, "seebeck_mass_in_electron_masses": {"300 K": [9.2, 9.2, 9.2, 8.8], "600 K": [8.0, 8.0, 8.0, 7.8], "900 K": [7.2, 7.3, 7.2, 7.2]}, "highest_power_factor_over_relaxation_time_1e10_W_per_m_K2_s": {"300 K": 30, "600 K": 43, "900 K": 49}, "doping_at_that_power_factor_per_cm3": {"300 K": 1e+21, "600 K": 1e+21, "900 K": 1e+21}, "seebeck_coefficient_at_that_power_factor_microvolt_per_K": {"300 K": 190, "600 K": 258, "900 K": 297}, "gap_of_these_bands_eV": 4.16}, "structure": {"cell": {"a": 6.156, "c": 14.806}, "sites": [["Ba", "6c", 0, 0, 0.2525], ["La", "3a", 0, 0, 0], ["Ta", "3b", 0, 0, 0.5], ["O", "18f", 0.034, 0.4571, 0.2444]], "relaxed_in": "r²SCAN", "starting_structure": "a calculated one from the Materials Project"}, "ground_state": {"method": "r²SCAN", "program": "dft", "energy_above_hull_meV_per_atom": 0, "magnetic_order": "none"}, "notes_on_the_results": {"notes": ["The bands have a gap of 4.16 eV, against a gap of 4.21 eV without spin–orbit coupling. r²SCAN puts empty f bands too low and filled ones too high, so these results would be unreliable if the narrow f bands of La lay near a band edge, which this calculation doesn't tell.", "Within 0.3 eV of their top, the valence bands have maxima at a point near k = (0.62, −0.44, 0.86) (6 valleys), at the zone-boundary point k = (0, 0.5, 1) (3 valleys, 0.09 eV lower), at a point near k = (0.22, 0.47, 0.38) (6 valleys, 0.11 eV lower), at Γ (one valley, 0.23 eV lower) and further off at other points. Here k is in the reciprocal axes of the conventional cell. Valleys with a barrier of under 15 meV between them count as one.", "The highest power factor is sought among the dopings of 10¹⁷ to 10²¹ per cm³ that give the coefficient the carriers' own sign, and leave the Fermi level within 0.5 eV of the gap. At 300, 600 and 900 K it is still rising at one of those limits."]}, "run_times": {"this_property": ["r²SCAN+SOC single point with band energies, 3 runs (10 atoms, 4×4×4 k-mesh): from 11 s (bands at 40 k-points) to 42 s (bands at 260 k-points) on 16 vCPUs (AMD EPYC), summing to 70 s.", "BoltzTraP2, band interpolation and Boltzmann transport (10 atoms, 14 bands, 333 irreducible k-points): 7 s on 4 vCPUs (AMD EPYC).", "BoltzTraP2, band interpolation and search for valleys (10 atoms, 14 bands, 333 irreducible k-points): 3 s on 4 vCPUs (AMD EPYC).", "Together these used 19 vCPU-minutes."]}}